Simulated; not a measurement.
{"formula": "CaIn2Sn2", "space_group": "Cmcm", "property": "Bader charges", "method": {"name": "r²SCAN, with Bader's analysis of the density", "program": "our DFT code", "known_error": "In our tests on over 100 crystals, our DFT code's and VASP's mean charges of an element differed by 0.01 e in the median, and by about 0.3 e at most, in perchlorates, where our DFT code's match a calculation with all the electrons."}, "notes": ["Sites are numbered by element in the order of the structure's list, and are given only where an element's atoms differ by 0.05 e or more.", "A Bader charge is not an oxidation state: in a salt it's usually smaller, and in an alloy it also counts how the atoms share the space.", "Our own script averages the atoms' charges, and gives any maximum of the density on a bond between two like atoms of a non-metal or metalloid to those atoms.", "Electrons between the atoms, as in an electride, count as an atom's unless the density has a maximum there.", "The values leave out spin–orbit coupling.", "The remaining notes are on the crystal's structure and ground state.", "r²SCAN puts grey tin, the reference for Sn, about 0.1 eV per atom too far below white tin, the metal (against the real difference in Mehl et al., arXiv:2010.07168). So a metal's formation energy can be about 0.1 eV too high for each Sn atom, as our fit to measured intermetallics also finds, with a wide scatter. That changes its energy above the hull only where elemental Sn is a competing phase."], "values": {"mean_charges_e": {"Ca": 1.33, "In": -0.15, "Sn": -0.52}, "charges_of_unlike_sites_e": {"Sn1": -0.6, "Sn2": -0.43}, "mean_basin_volumes_Å3": {"Ca": 14.7, "In": 26.9, "Sn": 32.0}}, "structure": {"cell": {"a": 4.662, "b": 24.852, "c": 4.575}, "sites": [["Ca", "4c", 0, 0.1494, 0.25], ["In", "4c", 0, 0.5481, 0.25], ["In", "4c", 0, 0.9533, 0.25], ["Sn", "4c", 0, 0.356, 0.25], ["Sn", "4c", 0, 0.7497, 0.25]], "relaxed_in": "r²SCAN", "starting_structure": "a calculated one from the Alexandria database"}, "ground_state": {"method": "r²SCAN", "program": "our DFT code", "energy_above_hull_meV_per_atom": 101, "magnetic_order": "none"}, "run_times": {"this_property": ["Our DFT code, r²SCAN single point with Bader charges (10 atoms, 324 k-points): 31 s on 4 vCPUs (AMD EPYC)."]}}